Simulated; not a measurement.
{"formula": "MgInGaO4", "space_group": "R3m", "property": "refractive index and optical absorption", "method": {"name": "r²SCAN by independent particles, moved to HSE06's gap, without excitons, local fields, phonons or spin–orbit coupling", "program": "dft", "known_error": "In our tests on 54 crystals with direct gaps over 1.2 eV, it missed the refractive index measured below the gap by 3% on average, while Abbe numbers were about a quarter too high, and absorption near the edge was often only half the measured."}, "notes": ["The onsets share the error of HSE06's gap. In our tests on 31 oxides and halides of Zn, Cd, Ga, In, Ge, Sn or Sb, HSE06's gap was nearly always narrower than the measured one, by 0.55 eV on average.", "The remaining notes are on the crystal's structure and ground state.", "The gap in r²SCAN is typically 20 to 30% too narrow, by our tests."], "values": {"refractive_index_at_long_wavelengths": 1.85, "electronic_permittivity": 3.44, "refractive_index_at_589_nm": 1.89, "refractive_index_at_589_nm_by_polarisation": {"across c": 1.9, "along c": 1.87}, "birefringence_at_long_wavelengths": 0.03, "birefringence_at_589_nm": 0.028, "abbe_number": 33, "onset_of_direct_absorption_at_1_per_μm_eV": 3.94, "onset_above_band_gap_eV": 0.19, "onset_of_direct_absorption_at_10_per_μm_eV": 4.77, "direct_absorption_at_589_nm_per_μm": 0, "efficiency_of_an_ideal_solar_cell_0.5_μm_thick_by_direct_absorption_percent": 0.0}, "structure": {"cell": {"a": 3.337, "c": 25.276}, "sites": [["Mg", "3a", 0, 0, 0], ["In", "3a", 0, 0, 0.2136], ["Ga", "3a", 0, 0, 0.4279], ["O", "3a", 0, 0, 0.0917], ["O", "3a", 0, 0, 0.3507], ["O", "3a", 0, 0, 0.504], ["O", "3a", 0, 0, 0.9212]], "relaxed_in": "r²SCAN", "starting_structure": "a calculated one, made by putting other elements into a structure from the Materials Project or the Crystallography Open Database and relaxing it with the learned potential PET-OMat"}, "ground_state": {"method": "r²SCAN", "program": "dft", "energy_above_hull_meV_per_atom": 30, "magnetic_order": "none"}, "notes_on_the_results": {"notes": ["Every transition is moved up by 1.02 eV, which makes the least direct gap 3.91 eV, as in HSE06. The band gap in HSE06 is 3.75 eV, and without phonons nothing is absorbed between the two.", "The transition across r²SCAN's least direct gap, at Γ, is allowed: its Kane energy 2|p|²/m is 2.81 eV, as a mean over polarisations (0.00 across c and 8.4 along c).", "Some polarisation reaches 1 per μm at 3.91 eV, and at 4.22 eV all of them do, a spread of 0.31 eV. By axis, it is first reached at 4.22 eV across c and 3.91 eV along c.", "Up to 11 eV, the mean ε₂, smoothed, has a peak of 4.0 at 9.5 eV."]}, "run_times": {"this_property": ["HSE06 single point with band energies (7 atoms, 121 k-points, bands at 6 k-points): 22 s on 16 vCPUs (AMD EPYC).", "r²SCAN single point with independent-particle optics, 2 runs (7 atoms, 242 k-points): 10 s (1 k-point for the optics, 12 empty bands) and 2.7 min (20 empty bands) on 4 vCPUs (AMD EPYC).", "Together these used 17 vCPU-minutes."]}}